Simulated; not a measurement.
{"formula": "ScInS3", "space_group": "Cmc2_1", "property": "piezoelectric response", "method": {"name": "r²SCAN+rVV10, from the Berry phases and stresses of strained cells, the Born charges and the vibrations at Γ, at 0 K, with the response to a field in r²SCAN", "program": "dft", "known_error": "In our tests of r²SCAN on three crystals like wurtzite, d₃₃ was 2 to 20% from the measured one, and a soft crystal's coefficients, or those whose electrons' and atoms' parts largely cancel, can be much further off."}, "notes": ["The coefficients are the independent ones of one domain, in Voigt's notation, with x along a and y in the plane of a and b. e is for a held strain, and d for a free crystal.", "The remaining notes are on the crystal's structure and ground state.", "The gap in r²SCAN+rVV10 is typically 20 to 30% too narrow, by our tests."], "values": {"largest_longitudinal_e_C_per_m2": 0.29, "largest_longitudinal_d_pC_per_N": 6.0, "largest_shear_d_pC_per_N": 14.1, "size_of_hydrostatic_d_pC_per_N": 3.3, "largest_longitudinal_g_mV_m_per_N": 70.0, "largest_thickness_coupling_k2_percent": 0.7, "largest_shear_thickness_coupling_k2_percent": 2.1, "largest_clamped_film_e31f_C_per_m2": 0.33, "largest_harvesting_figure_GPa": 0.8, "e_C_per_m2": {"e15": 0.27, "e24": 0.11, "e31": 0.24, "e32": 0.12, "e33": -0.02}, "d_pC_per_N": {"d15": 9.9, "d24": 14.1, "d31": 2.3, "d32": 2.1, "d33": -1.1}, "elastic_constants_GPa": {"C11": 105, "C12": 19.9, "C13": 36.7, "C22": 42.5, "C23": 15.3, "C33": 121, "C44": 7.5, "C55": 27.1, "C66": 15.2}}, "structure": {"cell": {"a": 3.87, "b": 19.009, "c": 6.332}, "sites": [["Sc", "4a", 0, 0.1698, 0], ["In", "4a", 0, 0.3897, 0.0615], ["S", "4a", 0, 0.0602, 0.7466], ["S", "4a", 0, 0.2738, 0.2669], ["S", "4a", 0, 0.3924, 0.682]], "relaxed_in": "r²SCAN+rVV10", "starting_structure": "a calculated one from the Alexandria database"}, "ground_state": {"method": "r²SCAN+rVV10", "program": "dft", "energy_above_hull_meV_per_atom": 52, "magnetic_order": "none"}, "notes_on_the_results": {"notes": ["The longitudinal e is largest in size along (x, y, z) = (0.82, 0.00, 0.57), at +0.29 C/m². Of that, −0.20 comes from the electrons with the atoms held, and +0.49 from the atoms' shifts, to which the vibration at 251 cm⁻¹ (60% S and 39% Sc, by kinetic energy) gives +0.41.", "A plate's most nearly longitudinal thickness vibration has a coupling k² of up to 0.7%, with the plate's normal along (x, y, z) = (0.82, 0.00, 0.57). Along it, the static permittivity with the cell held is 14.5, and the stiffness against stretching is 101 GPa. A shear thickness vibration's k² is up to 2.1%, with the normal along b. Its motion is along (x, y, z) = (0.00, 0.00, 1.00), with an e of 0.11 C/m² in size and a stiffness at zero field of 7.5 GPa. The static permittivity along that normal is 8.0.", "In a film that its substrate holds in the plane, the transverse coefficient e₃₁,f, which is the charge on its faces for a stretch in the plane, is up to 0.33 C/m² in size, with the film's normal along (x, y, z) = (0.89, 0.00, 0.46). With that normal, e₃₁,f is −0.33 C/m² for a stretch along (x, y, z) = (−0.46, 0.00, 0.89), against +0.01 for one across that. Of the −0.33, +0.39 comes from the electrons with the atoms held, and −0.72 from the atoms' shifts, to which the vibration at 251 cm⁻¹ (60% S and 39% Sc, by kinetic energy) gives −0.64. The harvesting figure e₃₁,f²/ε is up to 0.8 GPa, with the normal along (x, y, z) = (0.88, 0.00, 0.47), where the film's relative permittivity is 14.8.", "In size, the largest longitudinal d is 6.0 pC/N, along (x, y, z) = (0.00, 0.83, 0.56). The largest voltage coefficient g of a plate with electrodes on its faces, which is d over the free crystal's permittivity, both along its normal, is 70.0 mV m/N, along (x, y, z) = (0.00, 0.87, 0.49). The largest shear coefficient of any cut is 14.1 pC/N in size, with the field along b, and the shear in a plane that contains the field. The hydrostatic coefficient, which is the polarisation that an equal pressure on all sides gives, is 3.3 pC/N in size. For a field along the polar axis, in whichever sense gives the larger result, the least of the three principal strain coefficients is −1.1 pC/N."]}, "run_times": {"this_property": ["r²SCAN+rVV10 finite-difference Γ-point phonons with their ground state (10 atoms, 60 k-points): 35 s on 16 vCPUs (AMD EPYC).", "r²SCAN DFPT permittivity and Born charges with their ground state (10 atoms, 60 k-points, further k-points of its own for the field's response): 79 s on 4 vCPUs (Intel Xeon Platinum 8375C).", "r²SCAN+rVV10 single point with Berry-phase polarisation (10 atoms, 196 k-points): 62 s on 4 vCPUs (AMD EPYC).", "r²SCAN+rVV10 single point with Berry-phase polarisation, 6 runs (10 atoms, 196 k-points): 21 to 26 s each on 16 vCPUs (AMD EPYC), summing to 2.4 min.", "Together these used 57 vCPU-minutes."]}}